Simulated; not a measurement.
{"formula": "ZrIrSi", "space_group": "Pnma", "property": "surface energy and work function", "of": {"face": "(0 0 1)", "termination": "Zr, with Si at 0.48 Å beneath it as cut"}, "method": {"name": "r²SCAN on a slab", "program": "dft", "known_error": "In our r²SCAN tests, work functions were 0.2 eV too low on average and up to 0.7 (37 faces of 16 crystals), and five elements' mean surface energies within 21% of measurement; compounds' are untested."}, "notes": ["The surface stress is rough: in our test on one face of a metal, it went from 0.8 to 1.9 N/m with the mesh and the thickness.", "The cut breaks 23.1 Zr–Ir (2.93 to 2.97 Å), 15.4 Zr–Si (2.81 Å), 7.7 Ir–Si (2.49 Å) and 7.7 Zr–Zr (3.43 Å) bonds per nm², for the two new faces together.", "The slab is bare and stoichiometric. A learned potential (PET-OMat) chose its cut and starting positions, from which r²SCAN relaxed it. A reconstruction may have been missed, and no other thickness was tried.", "The values leave out spin–orbit coupling."], "structure": {"cell": {"a": 6.565, "b": 3.964, "c": 7.395}, "sites": [["Zr", "4c", 0.0169, 0.25, 0.1825], ["Ir", "4c", 0.1511, 0.25, 0.566], ["Si", "4c", 0.2795, 0.25, 0.8826]], "relaxed_in": "r²SCAN", "starting_structure": "a calculated one from the Materials Project", "slab": {"atoms": 24, "thickness_A": 14.8, "surface_cell": {"a": 3.96, "b": 6.57, "gamma": 90.0}}}, "values": {"surface_energy_J_per_m2": 2.6, "work_function_eV": 3.55, "tensile_surface_stress_averaged_over_directions_N_per_m": 3.1, "outer_atoms_move_out_from_slab_middle_A": {"Zr": -0.1}}, "ground_state": {"method": "r²SCAN", "program": "dft", "energy_above_hull_meV_per_atom": 0, "magnetic_order": "none"}, "notes_on_the_results": {"notes": ["Another cut of this face gives 2.46 J/m²."]}, "run_times": {"this_property": ["The learned potential PET-OMat, first guess at the structure, which DFT may not use (12 atoms): 7 s on 4 vCPUs (AMD EPYC).", "The learned potential PET-OMat, screening and relaxations of candidate slabs, 3 runs (at most 112 atoms): from 32 s (1 face) to 2.0 min (13 faces) on 16 vCPUs (Intel Xeon), summing to 3.5 min.", "r²SCAN relaxation in a fixed cell, 4 runs (cell with vacuum): from 36 s (24 atoms, 50 k-points, 7 steps) to 66 s (24 atoms, 60 k-points, 6 steps) on 16 vCPUs (AMD EPYC), summing to 3.2 min.", "r²SCAN single point, 7 runs: from 16 s (12 atoms, 1,134 k-points) to 53 s (36 atoms, 84 k-points, cell with vacuum) on 16 vCPUs (AMD EPYC), summing to 4.0 min.", "Together these used 2.9 vCPU-hours.", "These runs were for 4 cuts of its faces together."]}}